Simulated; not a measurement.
{"formula": "LaAu11Al", "space_group": "C2/m", "property": "orbital make-up of the electronic states", "method": {"name": "r²SCAN, with Löwdin's projections of the states", "program": "our DFT code", "known_error": "In our tests on 61 crystals, our DFT code and VASP agreed within 0.05 eV on a centre and 1 point on a share nine times in ten, but another choice of orbitals often changes a share by 10 to 60% of itself, and typically moves a centre by 0.1 eV, or by 0.3 for an early metal's d and 0.7 for a metal's p."}, "notes": ["Our DFT code projects the states on free atoms' orbitals, made orthogonal by Löwdin's method, and our own script averages over energy, so counts and shares are approximate.", "A shell's centre is the mean energy of the middle 80% of its filled states, over all its element's atoms, and its marks are the means around their 10% and 90% points. Its count includes its share of the bonds, so a formally empty shell has one too.", "Energies are from the Fermi level, and states are counted down to −12 eV, or −17 for La 5d and Al 3p. A shell may have gaps between its marks, so its centre is a mean and needn't be a level. Weight in a distant band can pull a mark far out, and the centre too.", "Densities of states are of both spins, and are converged to about 5%, except beside narrow peaks and in dips. Those at the Fermi level are averaged over about 0.1 eV, so beside a steep edge they take in its tail.", "The d shell of La is wide enough to take in part of the neighbours' states, so its weight in the filled states and at the Fermi level can be too high.", "The f shell of La is empty in the free atom, so its count is mixed in from other states, and its weight in the filled states and at the Fermi level depends much on the projection.", "These states are calculated without spin–orbit coupling, which would split Au 5d."], "caution": "Some of these results are doubtful; see the notes after them.", "structure": {"cell": {"a": 5.521, "b": 13.15, "c": 7.214, "beta": 109.44}, "sites": [["La", "2a", 0, 0, 0], ["Au", "2c", 0, 0, 0.5], ["Au", "4e", 0.25, 0.25, 0], ["Au", "8j", 0.0836, 0.3942, 0.2216], ["Au", "8j", 0.1664, 0.1717, 0.3495], ["Al", "2d", 0, 0.5, 0.5]], "relaxed_in": "r²SCAN", "starting_structure": "a calculated one from the Alexandria database"}, "values": {"filled_shells": {"La 5d": {"electrons_per_atom": 2.0, "centre_eV": -3.52, "lower_mark_eV": -6.8, "upper_mark_eV": -0.4}, "La 4f": {"electrons_per_atom": 0.2, "centre_eV": -2.55, "lower_mark_eV": -5.8, "upper_mark_eV": -0.2}, "Au 5d": {"electrons_per_atom": 9.7, "centre_eV": -4.62, "lower_mark_eV": -6.5, "upper_mark_eV": -2.8}, "Al 3p": {"electrons_per_atom": 2.5, "centre_eV": -4.47, "lower_mark_eV": -7.7, "upper_mark_eV": -0.6}}, "states_at_the_fermi_level_per_eV_per_atom": 0.28, "mean_states_per_eV_per_atom_in_ranges_from_the_fermi_level": {"−1.5 to 0 eV": 0.29, "−0.3 to 0 eV": 0.27, "0 to 0.3 eV": 0.32, "0 to 1.5 eV": 0.46}, "shares_at_the_fermi_level_percent": {"Au 5d": 23, "La 5d": 15, "Al 3p": 10, "La 4f": 2, "the rest": 50}, "states_at_the_fermi_level_per_eV_per_atom_of_its_element": {"La 5d": 0.57, "La 4f": 0.093, "Au 5d": 0.077, "Al 3p": 0.36}}, "ground_state": {"method": "r²SCAN", "program": "our DFT code", "energy_above_hull_meV_per_atom": 15, "magnetic_order": "none"}, "notes_on_the_results": {"notes": ["Within 1.5 eV of the Fermi level the density of states, per eV and atom and averaged over about 0.1 eV, is highest (1.71) at the upper end of that range. Within 1.5 eV of the Fermi level it is lowest (0.26) at −0.85 eV.", "The rest of the states lies in shells that aren't named, such as most elements' outer s, or in no orbital, as between the atoms. At the Fermi level it is so large that the named shells are a poor description. Most metals' empty p shells aren't projected on, so their neighbours' counts and shares take in part of that weight."]}, "run_times": {"this_property": ["Our DFT code, r²SCAN single point with density of states (13 atoms, 320 k-points, 1,960-point k-mesh for the density of states): 1.7 min on 16 vCPUs (AMD EPYC)."]}}